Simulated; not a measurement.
{"formula": "La5RuIn", "space_group": "P4/mmm", "property": "orbital make-up of the electronic states", "method": {"name": "r²SCAN, with Löwdin's projections of the states", "program": "our DFT code", "known_error": "In our tests on 61 crystals, our DFT code and VASP agreed within 0.05 eV on a centre and 1 point on a share nine times in ten, but another choice of orbitals often changes a share by 10 to 60% of itself, and typically moves a centre by 0.1 eV, or by 0.3 for an early metal's d and 0.7 for a metal's p."}, "notes": ["Our DFT code projects the states on free atoms' orbitals, made orthogonal by Löwdin's method, and our own script averages over energy, so counts and shares are approximate.", "A shell's centre is the mean energy of the middle 80% of its filled states, over all its element's atoms, and its marks are the means around their 10% and 90% points. Its count includes its share of the bonds, so a formally empty shell has one too.", "Energies are from the Fermi level, and states are counted down to −12 eV, or −17 for La 5d, In 5s and In 5p. A shell may have gaps between its marks, so its centre is a mean and needn't be a level. Weight in a distant band can pull a mark far out, and the centre too.", "Densities of states are of both spins, and are converged to about 5%, except beside narrow peaks and in dips. Those at the Fermi level are averaged over about 0.1 eV, so beside a steep edge they take in its tail.", "The rest of the states lies in shells that aren't named, such as most elements' outer s, or in no orbital, as between the atoms. Most metals' empty p shells aren't projected on, so their neighbours' counts and shares take in part of that weight.", "The d shell of La is wide enough to take in part of the neighbours' states, so its weight in the filled states and at the Fermi level can be too high.", "The f shell of La is empty in the free atom, so its count is mixed in from other states, and its weight in the filled states and at the Fermi level depends much on the projection.", "These states are calculated without spin–orbit coupling, which would split In 5p."], "values": {"filled_shells": {"La 5d": {"electrons_per_atom": 2.2, "centre_eV": -1.44, "lower_mark_eV": -3.3, "upper_mark_eV": -0.3}, "La 4f": {"electrons_per_atom": 0.2, "centre_eV": -1.21, "lower_mark_eV": -2.5, "upper_mark_eV": -0.2}, "Ru 4d": {"electrons_per_atom": 7.3, "centre_eV": -2.06, "lower_mark_eV": -2.6, "upper_mark_eV": -1.1}, "In 5s": {"electrons_per_atom": 1.2, "centre_eV": -5.3, "lower_mark_eV": -5.6, "upper_mark_eV": -4.6}, "In 5p": {"electrons_per_atom": 2.2, "centre_eV": -1.28, "lower_mark_eV": -2.2, "upper_mark_eV": -0.6}}, "states_at_the_fermi_level_per_eV_per_atom": 1.0, "mean_states_per_eV_per_atom_in_ranges_from_the_fermi_level": {"−1.5 to 0 eV": 0.99, "−0.3 to 0 eV": 0.88, "0 to 0.3 eV": 1.26, "0 to 1.5 eV": 1.36}, "shares_at_the_fermi_level_percent": {"La 5d": 73, "La 4f": 9, "Ru 4d": 6, "In 5p": 4, "the rest": 9}, "states_at_the_fermi_level_per_eV_per_atom_of_its_element": {"La 5d": 1.02, "La 4f": 0.12, "Ru 4d": 0.39, "In 5s": 0.007, "In 5p": 0.26}}, "structure": {"cell": {"a": 5.077, "c": 8.353}, "sites": [["La", "1a", 0, 0, 0], ["La", "4i", 0, 0.5, 0.3031], ["Ru", "1b", 0, 0, 0.5], ["In", "1c", 0.5, 0.5, 0]], "relaxed_in": "r²SCAN", "starting_structure": "a calculated one from the Alexandria database"}, "ground_state": {"method": "r²SCAN", "program": "our DFT code", "energy_above_hull_meV_per_atom": 78, "magnetic_order": "none"}, "notes_on_the_results": {"notes": ["Within 1.5 eV of the Fermi level the density of states, per eV and atom and averaged over about 0.1 eV, is highest (1.69) at +1.00 eV. Within 1.5 eV of the Fermi level it is lowest (0.86) at −0.40 eV."]}, "run_times": {"this_property": ["Our DFT code, r²SCAN single point with density of states (7 atoms, 245 k-points, 1,352-point k-mesh for the density of states): 53 s on 4 vCPUs (AMD EPYC)."]}}